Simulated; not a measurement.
{"title": "On α-AlF₃(01-12) at its sixfold site, TiCl₄ hands one Cl to one Al atom that has 2 already, and leaves with one of the surface's halogen atoms", "sort": "barrier of a ligand exchange", "process": "A model of a step in thermal atomic layer etching. Materials and reagents are varied systematically, so this pair needn't be a known or workable etch.", "equation": "F* + TiCl₄ → Cl* + TiFCl₃", "notation": "A star marks what is bound to the surface. Each gas is the one written molecule, though some would condense or form dimers, as those of Al and Ga do strongly.", "surface": "α-AlF₃(01-12) at its sixfold site. The reacting atom is one of the top Al atoms, chosen for its bonds to F. Before any exchange it has 6 F as neighbours, of which 1 F is terminal. Only paths that hand the ligand to that atom were searched. It already carries 2 Cl in place of as many of the surface's F, in the lowest form that a search with the potential and DFT's relaxations found. That state may be metastable, since the learned potential met a form 0.64 eV below its own lowest, in which a ligand was no longer bonded to the reacting atom, and which DFT didn't calculate.", "series": [{"series": "On fluorides and fluorinated surfaces, TiCl₄ hands one Cl to a metal atom that has 2 already, and leaves with one of the surface's halogen atoms", "what_changes": "the surface", "here": "α-AlF₃(01-12) at its sixfold site"}, {"series": "On surfaces of AlF₃, TiCl₄ hands one Cl to a metal atom that has 2 already, and leaves with one of the surface's halogen atoms", "what_changes": "the face or the site", "here": "α-AlF₃(01-12) at its sixfold site"}, {"series": "On α-AlF₃(01-12) at its sixfold site, a reagent hands one Cl to one Al atom that has 2 already, and leaves with one of the surface's halogen atoms", "what_changes": "the reagent", "here": "TiCl₄"}, {"series": "On α-AlF₃(01-12) at its sixfold site, TiCl₄ hands one Cl after another to one Al atom", "what_changes": "the number that the atom has already", "here": 2}], "method": {"slab": "The slab was cut from the crystal, at r²SCAN+rVV10's lattice, as a stoichiometric and nonpolar one whose ending the learned potential PET-MAD chose. Both its sides were relaxed in r²SCAN+rVV10 before its lowest atoms were held. For this record DFT relaxed all but the 56 held atoms of the slab's 192 (Al₄₈Cl₂F₁₄₂), in a periodic cell of 13.87 by 13.87 Å at 88° (1.92 nm²) that is 27.5 Å high.", "dft": "Plane-wave PAW DFT, with a cutoff of 570 eV (around which the plane waves fade out), the Γ point alone, Gaussian smearing of 0.02 eV and a dipole correction. Each gas is one molecule in a box, at the same cutoff. Structures were converged on r²SCAN+rVV10's own forces, to 0.03 eV/Å unless a doubt says otherwise, by our optimiser, in which a learned potential only chooses the next point. Each energy is then a single point with a search for lower electronic states, magnetic ones included. The values in HSE06-D3(BJ), rev-vdW-DF2, RPBE and ωB97M-V are such single points on r²SCAN+rVV10's structures, and not those methods' own minima or saddles. RPBE has no dispersion term, so can put a state that dispersion binds, as it does a large adsorbed molecule, far too high.", "search": "Paths were searched with the potential PET-MAD (PET-MAD-S 1.6, learned from r²SCAN without spin), with D3(BJ) added. From 64 choices of reacting atoms it relaxed 259 poses with the bonds half made, tried to climb from 37 of them to saddles, and drove the bonds from 20 other starts, and found 22 paths, repeats included. The choices were of these sorts: Ti goes to a bridging F of the same Al atom; Ti goes to a bridging F that isn't bonded to that Al atom; Ti goes to a terminal F that isn't bonded to that Al atom. 2 of the lowest paths were then tried in DFT. The record gives one that runs downhill from the gas if there is one, and otherwise the lowest, preferring those without side reactions. A lower path, or another reaction altogether, may exist. Any barrier between the gas and the path's start wasn't searched for in DFT. Where a path's products lie above its saddle, it was ranked mostly by their energy in the potential.", "zero_point_terms": "They are harmonic, from the vibrations of 19 atoms at and around the reacting bonds, with all the others held.", "warnings": "The optimiser's points go through the program's interface for dynamics, which can warn of a trajectory's energy whenever the search jumps to an unrelated structure. A real change of electronic state at a given structure shows against its single point, and is then listed as a doubt."}, "known_errors": ["This sort missed our check against the temperatures at which chlorosilanes begin to exchange Cl for F on fluoride powders, which tests only an order. Over 14 cases, the path's highest point over the free reagent in r²SCAN+rVV10 put 16 of 22 like pairs (73%) in the measured order, where the mark was 75% and chance gives 50%. No other reagent or sort of surface was tested. Si(CH₃)₄, which doesn't react, lay above SiCl₄ on 5 of the 5 fluorides that have both values, where the mark was 5 of 6. No single step's measured barrier was found.", "A search with twice the effort and another seed led DFT to a highest saddle or a product over 0.1 eV lower in 8 of 28 repeated cases (by up to 1.19 eV), and to another sort of outcome in 3. On bare oxides alone, it found a lower one in 4 of 7. A finer k-mesh changed 14 cases' energies by 0.003 eV on average (0.4% of their mean size), and by at most 0.01.", "Molecules and crystals passed our check of the changes between like cases, against measured or tabulated enthalpies, which include the vibrations that these energies lack. r²SCAN+rVV10's mean errors, with their shares of the enthalpies' mean size, were 0.17 eV (5%) for 19 sublimations of halides, 0.10 eV (9%) for 13 gaseous dimers and adducts, 0.31 eV (33%) for 9 gas reactions that each exchange two to four F for Cl (half of it from InF₃ alone) and 0.33 eV (35%) for 4 reactions that form gaseous acetylacetonates. In the first two groups its values mostly lie above the enthalpies. On r²SCAN+rVV10's structures the four shares were 4, 8, 50 and 52% in HSE06-D3(BJ); 11, 10, 39 and 46% in rev-vdW-DF2; 43, 42, 41 and 53% in RPBE; 4, 5, 35 and 24% in ωB97M-V.", "Energies are electronic ones, extrapolated to no smearing, with no zero-point, thermal or entropy terms and no spin–orbit coupling. They hold for this slab and coverage, and the slab's size wasn't varied for this case.", "No deeper bound state was searched for in this case."], "reacting_bonds": {"site_and_mechanism": "Ti goes to a terminal F that isn't bonded to that Al atom", "bonds_to_form": ["Cl194–Al18", "Ti193–F182"], "bonds_to_break": ["Ti193–Cl194"], "bonds_free_to_break_or_stay": ["F182–Al48"]}, "outcome": "No saddle was found on this path, and the barrier is unknown. A rough scan of the bonds' lengths rose 0.70 eV above both the path's start and the products apart.", "values": [{"quantity": "barrier", "definition": "No saddle was found, in r²SCAN+rVV10. The other methods didn't test that.", "eV": null}, {"quantity": "adsorption energy", "definition": "The energy of the adsorbed complex less that of the reactants apart. It's negative where the gas binds. That state is a chemically bound adduct, with Ti193–F179 formed. Only places near the reacting sites were searched.", "eV": {"r²SCAN+rVV10": -1.61, "HSE06-D3(BJ)": -1.49, "rev-vdW-DF2": -1.22, "RPBE": 0.12, "ωB97M-V": -1.55}, "agreement": "The slab's 4 methods with dispersion agree on the sign, and span 0.39 eV, or 24% of r²SCAN+rVV10's value. RPBE, without dispersion, has the opposite sign to r²SCAN+rVV10.", "zero_point_term_to_add_eV": {"r²SCAN+rVV10": 0.04}}, {"quantity": "reaction energy", "definition": "The energy of the products apart less that of the reactants apart. It's negative where the step releases energy. The surface after was relaxed from this path's end, and may not be in its lowest form.", "eV": {"r²SCAN+rVV10": 0.15, "HSE06-D3(BJ)": 0.12, "rev-vdW-DF2": 0.15, "RPBE": 0.2, "ωB97M-V": 0.08}, "agreement": "The slab's 4 methods with dispersion agree on the sign, and span 0.07 eV, or 47% of r²SCAN+rVV10's value. RPBE, without dispersion, has the same sign as r²SCAN+rVV10.", "zero_point_term_to_add_eV": {"r²SCAN+rVV10": -0.01}}], "notes": ["Once the gas had left, the ligand moved to another atom, from Al18 to Al48.", "DFT also converged a saddle of a proposed path, at +1.43 eV from the reactants apart, which isn't on the path that is given."], "states": {"about": "All of these are r²SCAN+rVV10's, unless a key names another method. An atom's number is its place in the cell, and a bonded neighbour is any atom within about 1.3 times the sum of the covalent radii, which at a saddle can be a mere contact. Energies count from the surface before the step, with any arriving gas far away. A slab's gap and edges are those of the whole thin slab at its k-points, surface states and underside included, so they aren't the material's own. Where a molecule has no bound empty level, its LUMO is a state of its box. The dipole is the whole cell's, and is positive where its positive end is on top.", "in_order": [{"state": "the surface before the step", "is": "a minimum", "lengths_Å": {"F182–Al48": 1.66}, "bonded_neighbours_Å": {"Al18": "F104 1.78, F65 1.80, F105 1.84, F61 1.87, Cl192 2.30, Cl191 2.34", "Al48": "F182 1.66, F166 1.84, F171 1.84, F79 1.86, F175 1.87, F159 1.89", "F182": "Al48 1.66"}, "bader_charges_e": {"Al18": 2.61, "Al48": 2.66, "F182": -0.87}, "gap_eV": {"r²SCAN+rVV10": 6.25, "HSE06-D3(BJ)": 7.2}, "band_edges_from_the_vacuum_eV": {"r²SCAN+rVV10": {"highest_filled": -9.47, "lowest_empty": -3.22}, "HSE06-D3(BJ)": {"highest_filled": -10.18, "lowest_empty": -2.98}}, "dipole_e_Å": 0.25}, {"state": "the arriving gas", "is": "a molecule of TiCl₄", "lengths_Å": {"Ti193–Cl194": 2.17}, "bonded_neighbours_Å": {"Ti193": "Cl194 2.17, Cl197 2.17, Cl196 2.17, Cl195 2.17", "Cl194": "Ti193 2.17"}, "bader_charges_e": {"Ti193": 2.03, "Cl194": -0.51}, "homo_lumo_gap_eV": {"r²SCAN+rVV10": 4.07, "HSE06-D3(BJ)": 5.11}}, {"state": "the adsorbed complex", "is": "a minimum off the path, the lowest that was found with the gas whole, which may lie at another site", "energy_eV": -1.61, "lengths_Å": {"Ti193–Cl194": 2.15, "Ti193–F179": 1.99, "Cl196–Al47": 2.46}, "bonded_neighbours_Å": {"Al47": "F169 1.76, F65 1.78, F175 1.78, F145 1.79, F146 1.79, Cl196 2.46", "F179": "Al35 1.75, Ti193 1.99", "Ti193": "F179 1.99, Cl194 2.15, Cl197 2.15, Cl195 2.35, Cl196 2.38", "Cl194": "Ti193 2.15", "Cl196": "Ti193 2.38, Al47 2.46"}, "bader_charges_e": {"Al47": 2.65, "F179": -0.82, "Ti193": 2.11, "Cl194": -0.42, "Cl196": -0.64, "sum over the atoms from the gas": 0.03}, "gap_eV": {"r²SCAN+rVV10": 3.31, "HSE06-D3(BJ)": 4.41}, "dipole_e_Å": 0.91, "other_bonds_since_the_reactants": "Al34–Cl195, Al47–Cl196 and F179–Ti193 formed"}, {"state": "the path's start", "is": "a minimum", "energy_eV": -1.25, "lengths_Å": {"Cl194–Al18": 4.4, "Ti193–F182": 2.0, "Ti193–Cl194": 2.47, "F182–Al48": 1.75}, "other_bonds_since_the_reactants": "Al47–Cl194 formed"}, {"state": "the path's end", "is": "no minimum, but the point to which the atoms were dragged", "energy_eV": 0.85, "lengths_Å": {"Cl194–Al18": 2.73, "Ti193–F182": 1.87, "Ti193–Cl194": 3.97, "F182–Al48": 1.87}, "other_bonds_since_the_reactants": "Al47–Cl194 formed"}, {"state": "the surface after the step", "is": "a minimum", "lengths_Å": {"Cl194–Al18": 4.79}, "bonded_neighbours_Å": {"Al18": "F104 1.78, F65 1.80, F105 1.84, F61 1.87, Cl192 2.30, Cl191 2.34", "Al48": "F166 1.83, F171 1.84, F79 1.85, F175 1.87, F159 1.90, Cl194 2.14", "Cl194": "Al48 2.14"}, "bader_charges_e": {"Al18": 2.61, "Al48": 2.63, "Cl194": -0.81}, "gap_eV": {"r²SCAN+rVV10": 5.32, "HSE06-D3(BJ)": 6.23}, "band_edges_from_the_vacuum_eV": {"r²SCAN+rVV10": {"highest_filled": -8.56, "lowest_empty": -3.24}, "HSE06-D3(BJ)": {"highest_filled": -9.23, "lowest_empty": -2.99}}, "dipole_e_Å": 0.23, "other_bonds_since_the_reactants": "Al48–Cl194 formed"}, {"state": "the leaving gas", "is": "a molecule of TiCl₃F", "lengths_Å": {"Ti193–F182": 1.74}, "bonded_neighbours_Å": {"F182": "Ti193 1.74", "Ti193": "F182 1.74, Cl195 2.18, Cl196 2.18, Cl197 2.18"}, "bader_charges_e": {"F182": -0.59, "Ti193": 2.13}, "homo_lumo_gap_eV": {"r²SCAN+rVV10": 4.17, "HSE06-D3(BJ)": 5.21}}]}, "structures": {"about": "Positions in Å of the reacting groups and the atoms that hold them, with the vacuum along +z. The minima and saddles are r²SCAN+rVV10's. The slab is periodic in its plane, so two bonded atoms may be printed a cell apart.", "the path's start": "Al18 10.92 0.66 14.78; Al47 14.35 0.37 14.74; Al48 14.19 -3.12 14.78; F61 10.92 -0.11 13.10; F65 12.59 0.12 14.93; F79 12.41 -2.85 14.46; F104 11.23 2.14 13.86; F105 9.10 0.74 14.62; F159 14.42 -3.53 13.03; F166 15.96 -3.39 15.08; F171 13.85 -4.87 15.13; F175 14.53 -1.41 14.36; F182 13.96 -2.72 16.47; Cl191 10.48 -1.35 15.98; Cl192 11.11 2.16 16.51; Ti193 13.43 -1.84 18.18; Cl194 14.65 -0.04 17.01; Cl195 11.98 -3.50 18.30; Cl196 14.97 -2.37 19.58; Cl197 12.21 -0.32 19.15", "the surface after the step": "Al18 10.93 0.63 14.81; Al47 14.32 0.43 14.51; Al48 14.16 -3.07 14.91; F61 10.99 -0.12 13.09; F65 12.66 0.15 15.01; F79 12.40 -2.82 14.40; F104 11.24 2.12 13.88; F105 9.11 0.72 14.58; F159 14.41 -3.46 13.07; F166 15.96 -3.39 15.07; F171 13.83 -4.87 15.12; F175 14.55 -1.32 14.39; Cl191 10.48 -1.35 15.98; Cl192 11.08 2.14 16.53; Cl194 13.84 -2.51 16.95"}, "run_times": ["search for low forms with the learned potential PET-MAD and D3(BJ), 3 runs (192 atoms): 1,493 to 2,279 s each on 16 vCPUs (AMD EPYC, Intel Xeon).", "r²SCAN+rVV10 relaxation, with the learned potential PET-MAD choosing the steps, 11 runs (192 to 197 atoms): 77 to 798 s each on 16 vCPUs (AMD EPYC, Intel Xeon).", "r²SCAN+rVV10 single point, with a search for lower electronic states, 13 runs (192 to 197 atoms): 85 to 690 s each on 16 vCPUs (AMD EPYC, Intel Xeon, Intel Xeon 6975P-C).", "search for a molecule's low forms with the learned potential OrbMol-v2, 2 runs (5 atoms): 14 to 16 s each on 8 vCPUs (AMD EPYC).", "search for the step's paths with the learned potential PET-MAD and D3(BJ) (197 atoms): 8,703 s on 16 vCPUs (Intel Xeon).", "r²SCAN+rVV10 relaxation of a molecule in the DFT code, with the learned potential PET-MAD choosing the steps, 3 runs (5 atoms): 18 to 22 s each on 8 vCPUs (AMD EPYC).", "r²SCAN+rVV10 single point of a molecule in the DFT code, with a search for lower electronic states, 5 runs (5 atoms): 30 to 54 s each on 8 vCPUs (AMD EPYC, AMD EPYC 9755).", "r²SCAN+rVV10 search for saddles and their ends in the DFT code, with the learned potential PET-MAD choosing the steps (197 atoms): 2,458 s on 16 vCPUs (AMD EPYC).", "rev-vdW-DF2 single point of a molecule in the DFT code, with a search for lower electronic states, 4 runs (5 atoms): 15 to 27 s each on 8 vCPUs (AMD EPYC).", "RPBE single point of a molecule in the DFT code, with a search for lower electronic states, 4 runs (5 atoms): 8 to 14 s each on 8 vCPUs (AMD EPYC).", "HSE06-D3(BJ) single point of a molecule in the DFT code, with a search for lower electronic states, 2 runs (5 atoms): 21 to 23 s each on 8 vCPUs (AMD EPYC).", "ωB97M-V single point of a molecule in the DFT code, with a search for lower electronic states, 2 runs (5 atoms): 53 to 58 s each on 8 vCPUs (AMD EPYC).", "rev-vdW-DF2 single point, with a search for lower electronic states, 4 runs (192 atoms): 57 to 126 s each on 16 vCPUs (AMD EPYC, Intel Xeon).", "RPBE single point, with a search for lower electronic states, 4 runs (192 atoms): 40 to 176 s each on 16 vCPUs (AMD EPYC, Intel Xeon).", "HSE06-D3(BJ) single point, with a search for lower electronic states (192 atoms): 623 s on 16 vCPUs (Intel Xeon 6975P-C).", "ωB97M-V single point, with a search for lower electronic states (192 atoms): 3,460 s on 16 vCPUs (Intel Xeon).", "rev-vdW-DF2 single points on 2 structures in the DFT code, with a search for lower electronic states (197 atoms): 141 s on 16 vCPUs (AMD EPYC).", "RPBE single points on 2 structures in the DFT code, with a search for lower electronic states (197 atoms): 251 s on 16 vCPUs (Intel Xeon).", "HSE06-D3(BJ) single points on 2 structures in the DFT code, with a search for lower electronic states (197 atoms): 38 s on one H100.", "ωB97M-V single points on 2 structures in the DFT code, with a search for lower electronic states (197 atoms): 93 s on one H100.", "r²SCAN+rVV10 force constants by finite differences in the DFT code, 3 runs (192 to 197 atoms): 1,227 to 3,240 s each on 16 vCPUs (AMD EPYC, Intel Xeon, Intel Xeon 6975P-C).", "r²SCAN+rVV10 force constants by finite differences in the DFT code, 2 runs (5 atoms): 84 to 97 s each on 8 vCPUs (AMD EPYC).", "HSE06-D3(BJ) single point, with a search for lower electronic states, 3 runs (192 atoms): 16 to 19 s each on one H200.", "ωB97M-V single point, with a search for lower electronic states, 3 runs (192 atoms): 45 to 48 s each on one H200.", "r²SCAN+rVV10 relaxation of a molecule in the DFT code, with the learned potential OrbMol-v2 choosing the steps, 2 runs (5 atoms): 15 to 17 s each on 16 vCPUs (AMD EPYC).", "HSE06-D3(BJ) single point of a molecule in the DFT code, with a search for lower electronic states (5 atoms): 10 s on one H100.", "ωB97M-V single point of a molecule in the DFT code, with a search for lower electronic states, 2 runs (5 atoms): 13 to 16 s each on one H200.", "HSE06-D3(BJ) single point of a molecule in the DFT code, with a search for lower electronic states (5 atoms): 14 s on one H200."]}